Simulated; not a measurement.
{"material": "amorphous Ge₄₂Se₃₀S₂₈", "family": "infrared chalcogenide glasses", "design": {"base": "Ge", "second": "Se", "second_percent": 30, "third": "S", "third_percent": 28, "fourth": null, "fourth_percent": 0}, "nominal_atomic_percent": {"Ge": 42.0, "S": 28.0, "Se": 30.0}, "method": "A learned potential (a NEP) cooled 6 melts of about 100 atoms (starting temperature 1200 K) at 0.7 K/ps, under 0.3 GPa, and another, PET-MAD, annealed them. r²SCAN+rVV10 then relaxed each glass's atoms and volume at 0 K. The melts were cooled under a load, which was chosen to bring six trial glasses near their measured densities. So fast a quench leaves more disorder than a real glass has, and the composition may really crystallise or unmix. VASP then calculated the cells in r²SCAN+rVV10 at one k-point, without spin. A cell counts as relaxed if no force is over 0.15 eV/Å. A learned potential proposes how the ions follow a strain or a field, and directions in which it slides are pinned. That can leave one cell's modulus a fifth too high. The moduli are Voigt's averages, an upper bound. Neighbours are counted within 0.4 Å of the sum of their covalent radii but not across four-membered rings, and their means are over the atoms. The mean bond length averages each kind of bond's median. The formation energy is from the elements' crystals and molecules, whose runs had their own cutoff and k-meshes, with no correction. The electrons' responses are plain r²SCAN's. The spectrum is of independent electrons on a finer mesh, with the empty bands raised by HSE06's shift. Tauc's line is fitted where α is 100,000 to 400,000 per cm. The index is at 1550 nm, from that spectrum alone. The index leaves out the defects' absorption, below the Tauc gap or under 0.25 eV in r²SCAN. A nearly gapless cell's index can be a fifth from the others'.", "check_against_measurements": {"summary": "Against measurements on chalcogenide films and glasses, this method's mean error, and its root-mean-square error in a change, were: density 3% low and 4% (32 cases, and 1 with no value); Young's modulus 14% low and 20% (32 cases); index 7% high and 11% (18 cases); dielectric constant κ 4% high and 24% (8 cases, and 2 with no value); Tauc gap 22% low and 29% (27 cases). Over amorphous materials of all sorts, they were 1% high and 2% for 50 bond lengths, and 1% high and 13% for 53 coordination numbers. Between like materials the Tauc gap did no better than predicting no change. There were too few cases to judge dielectric constant κ. No formation energy or thermal conductivity was compared.", "properties": {"density": {"bar": "met", "least_change_taken_as_resolved": "10%"}, "Young's modulus": {"bar": "missed, with an error in a change of 20%, against a bar of 13% and 44% for predicting no change", "least_change_taken_as_resolved": "22%"}, "refractive index": {"bar": "missed, with an error in a change of 11%, against a bar of 3.5% and 22% for predicting no change", "least_change_taken_as_resolved": "13%"}, "mean bond length": {"bar": "missed, with an error in a change of 2.7% among films, against a bar of 2% and 22% for predicting no change", "least_change_taken_as_resolved": "4%"}, "mean coordination number": {"bar": "missed, with an error in a change of 13% (15% among films), against a bar of 10% and 69% for predicting no change", "least_change_taken_as_resolved": "17%"}}, "failed": {"Tauc gap, between like materials": "an error in a change of 29%, against a bar of 9% and 24% for predicting no change"}}, "remarks": ["Tauc's line is fitted to the cells' mean r²SCAN spectrum of independent electrons, raised by that much, where α is 100,000 to 400,000 cm⁻¹."], "density_g_per_cm3": {"mean": 3.944, "standard_error": 0.021, "cells": 6}, "youngs_modulus_gpa": {"mean": 25.822, "standard_error": 1.292, "cells": 6}, "refractive_index": {"mean": 2.746, "standard_error": 0.017, "cells": 4}, "static_dielectric_constant": {"mean": 13.312, "standard_error": 0.804, "cells": 4}, "tauc_gap_ev": {"mean": 1.365, "standard_error": 0.069, "cells": 4}, "mean_coordination": {"mean": 2.813, "standard_error": 0.014, "cells": 6}, "mean_bond_length_angstrom": {"mean": 2.356, "standard_error": 0.004, "cells": 6}, "formation_energy_ev_per_atom": {"mean": -0.2, "standard_error": 0.002, "cells": 6}, "reuss_lower_bound_on_youngs_modulus_gpa": 22.63, "neighbours": {"Ge": {"Ge": {"number": 0.468, "median_distance_angstrom": 2.547}, "S": {"number": 1.488, "median_distance_angstrom": 2.265}, "Se": {"number": 1.627, "median_distance_angstrom": 2.412}}, "S": {"Ge": {"number": 2.232, "median_distance_angstrom": 2.265}}, "Se": {"Ge": {"number": 2.278, "median_distance_angstrom": 2.412}}}, "spectrum": {"note": "Near and below the gap it includes the defect states that so fast a quench leaves.", "photon_energy_ev": [0.4, 0.9, 1.4, 1.9, 2.4, 2.9, 3.4, 3.9, 4.4], "epsilon_2": [0.0, 0.0, 0.246, 1.912, 3.035, 4.465, 5.639, 6.96, 8.105]}, "notes_on_the_results": {"remarks": ["HSE06's highest filled and lowest empty levels at Γ, which may be a defect's, lie 1.49, 1.36, 1.29, 1.48 eV apart in the cells. It puts the six levels on each side of the gap 0.48 eV further apart, on average, than r²SCAN does.", "The cells' own indices are 2.725, 2.750, 2.716, 2.791, and those cells' mean density is 3.943 g/cm³."]}, "run_times": ["melt and quench on a learned NEP in LAMMPS, and an anneal on PET-MAD-S 1.6, 6 runs (100 atoms): 798 to 844 s each on 4 vCPUs (Intel Xeon).", "r²SCAN+rVV10 relaxation in VASP, 6 runs (100 atoms): 293 to 1,747 s each on 16 vCPUs (AMD EPYC, Intel Xeon).", "r²SCAN response to a field in VASP, 4 runs (100 atoms): 1,141 to 2,170 s each on 16 vCPUs (AMD EPYC, Intel Xeon).", "r²SCAN+rVV10 force constants in VASP, 4 runs (100 atoms): 438 to 582 s each on 16 vCPUs (AMD EPYC, Intel Xeon).", "r²SCAN+rVV10 elastic constants in VASP, 6 runs (100 atoms): 579 to 1,193 s each on 16 vCPUs (AMD EPYC, Intel Xeon).", "HSE06 levels in VASP, 4 runs (100 atoms): 145 to 200 s each on 16 vCPUs (AMD EPYC).", "r²SCAN optical spectrum in VASP, 4 runs (100 atoms): 390 to 943 s each on 16 vCPUs (AMD EPYC, Intel Xeon)."]}